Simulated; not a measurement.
{"formula": "C16H12FeO2Se", "space_group": "P-1", "property": "orbital make-up of the electronic states", "method": {"name": "r²SCAN+rVV10, with Löwdin's projections of the states", "program": "our DFT code", "known_error": "In our tests on 61 crystals, our DFT code and VASP agreed within 0.05 eV on a centre and 1 point on a share nine times in ten, but another choice of orbitals often changes a share by 10 to 60% of itself, and typically moves a centre by 0.1 eV, or by 0.3 for an early metal's d and 0.7 for a metal's p."}, "notes": ["Our DFT code projects the states on free atoms' orbitals, made orthogonal by Löwdin's method, and our own script averages over energy, so counts and shares are approximate.", "A shell's centre is the mean energy of the middle 80% of its filled states, over all its element's atoms, and its marks are the means around their 10% and 90% points. Its count includes its share of the bonds, so a formally empty shell has one too.", "Energies are from the valence-band top, and states are counted down to −12 eV. A shell may have gaps between its marks, so its centre is a mean and needn't be a level. Weight in a distant band can pull a mark far out, and the centre too.", "The shares of the highest filled and the lowest empty state are means over any states that are degenerate with them. Those within 0.3 eV can differ, since a flatter band nearby can outweigh that state.", "The rest of the states lies in shells that aren't named, such as most elements' outer s, or in no orbital, as between the atoms. Most metals' empty p shells aren't projected on, so their neighbours' counts and shares take in part of that weight.", "These states are calculated without spin–orbit coupling, which would split Se 4p."], "caution": "Some of these results are doubtful; see the notes after them.", "values": {"filled_shells": {"Fe 3d": {"electrons_per_atom": 6.8, "centre_eV": -2.57, "lower_mark_eV": -6.6, "upper_mark_eV": -1.3}, "H 1s": {"electrons_per_atom": 0.7, "centre_eV": -6.75, "lower_mark_eV": -10.3, "upper_mark_eV": -4.1}, "C 2p": {"electrons_per_atom": 2.8, "centre_eV": -5.56, "lower_mark_eV": -9.7, "upper_mark_eV": -2.0}, "O 2p": {"electrons_per_atom": 4.4, "centre_eV": -7.19, "lower_mark_eV": -9.9, "upper_mark_eV": -4.1}, "Se 4p": {"electrons_per_atom": 4.1, "centre_eV": -2.93, "lower_mark_eV": -6.4, "upper_mark_eV": -0.1}}, "shares_within_0.3_eV_of_the_valence_band_top_percent": {"Se 4p": 47, "C 2p": 35, "Fe 3d": 16, "H 1s": 1, "the rest": 2}, "shares_within_0.3_eV_of_the_conduction_band_bottom_percent": {"Fe 3d": 46, "C 2p": 28, "Se 4p": 16, "H 1s": 1, "O 2p": 1, "the rest": 9}, "shares_of_the_highest_filled_state_percent": {"Se 4p": 50, "C 2p": 35, "Fe 3d": 13, "H 1s": 1, "the rest": 1}, "shares_of_the_lowest_empty_state_percent": {"Fe 3d": 46, "C 2p": 27, "Se 4p": 16, "H 1s": 1, "O 2p": 1, "the rest": 9}}, "structure": {"cell": {"a": 6.418, "b": 8.739, "c": 12.94, "alpha": 105.72, "beta": 96.29, "gamma": 96.79}, "sites": [["Fe", "2i", 0.1962, 0.1492, 0.3442], ["H", "2i", 0.0144, 0.3585, 0.509], ["H", "2i", 0.0735, 0.1597, 0.0433], ["H", "2i", 0.0686, 0.2702, 0.948], ["H", "2i", 0.087, 0.4505, 0.3291], ["H", "2i", 0.1192, 0.6508, 0.8467], ["H", "2i", 0.188, 0.5315, 0.0957], ["H", "2i", 0.2229, 0.113, 0.9358], ["H", "2i", 0.3495, 0.2369, 0.5723], ["H", "2i", 0.3682, 0.7529, 0.5659], ["H", "2i", 0.4265, 0.8428, 0.957], ["H", "2i", 0.4677, 0.3789, 0.2836], ["H", "2i", 0.5072, 0.2764, 0.7918], ["C", "2i", 0.0278, 0.7622, 0.3129], ["C", "2i", 0.0748, 0.9123, 0.6988], ["C", "2i", 0.1158, 0.3379, 0.7458], ["C", "2i", 0.1547, 0.3499, 0.4702], ["C", "2i", 0.1711, 0.2122, 0.9934], ["C", "2i", 0.1919, 0.3959, 0.3745], ["C", "2i", 0.2643, 0.0431, 0.2211], ["C", "2i", 0.2717, 0.6112, 0.8582], ["C", "2i", 0.2906, 0.4495, 0.8103], ["C", "2i", 0.3331, 0.286, 0.5043], ["C", "2i", 0.3391, 0.4902, 0.109], ["C", "2i", 0.3574, 0.3293, 0.0617], ["C", "2i", 0.3947, 0.3604, 0.3514], ["C", "2i", 0.4451, 0.7191, 0.9203], ["C", "2i", 0.4816, 0.2906, 0.4307], ["C", "2i", 0.4895, 0.4007, 0.8278], ["O", "2i", 0.2541, 0.9495, 0.7278], ["O", "2i", 0.3057, 0.9701, 0.1399], ["Se", "2i", 0.233, 0.9138, 0.4038]], "relaxed_in": "r²SCAN+rVV10", "starting_structure": "a measured one from the Crystallography Open Database"}, "ground_state": {"method": "r²SCAN+rVV10", "program": "our DFT code", "energy_above_hull_meV_per_atom": 271, "magnetic_order": "none"}, "notes_on_the_results": {"notes": ["What a shell has below the lowest energy that is counted, as in the 2s bands of N, O and F, is left out, so its count can be short. That limit may run through a band here, so the marks and centres of H 1s may depend on it.", "The remaining notes are on the crystal's structure and ground state.", "Its volume ends 8% smaller than in the measured structure from which it began. The calculation leaves out thermal and zero-point expansion.", "In our tests on crystals of molecules, so narrow a gap in r²SCAN+rVV10 was typically 40 to 50% narrower than HSE06's."]}, "run_times": {"this_property": ["Our DFT code, r²SCAN+rVV10 single point with density of states (64 atoms, 36 k-points, 315-point k-mesh for the density of states): 3.9 min on 16 vCPUs (Intel Xeon)."]}}